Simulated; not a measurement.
{"what": "The passage of one N₂ molecule from the gas through monolayer h-BN with a ten-atom hole (two fused rings) whose 8 rim atoms each carry one H.", "series": ["Gases through monolayer h-BN with a ten-atom hole (two fused rings) whose 8 rim atoms each carry one H (the gas changes)", "N₂ through openings in monolayer h-BN (the opening changes)", "N₂ through sheets with a ten-atom hole (two fused rings) whose 8 rim atoms each carry one H (the sheet changes)"], "method": "Plane-wave PAW DFT in VASP 6.6.1, with Gaussian smearing of 0.01 eV, and a correction of the energy for the cell's dipole. Structures, and every value that names no other method, are from r²SCAN+rVV10 on Γ alone, at its own lattice constant. Structures, paths and vibrations are on quicker settings (450 eV, coarser grids and softer datasets), and the values under energies are single points at 500 eV. At each minimum and top the next lower total moment was tried too. So was the next higher, if the free guest and the empty sheet have that much, if moments were opposed, or if the gap for turning a spin was under 1.2 eV. Where a low-lying state had two or more unpaired electrons on separate atoms, one start with those opposed was tried as well. The values of HSE06+D3(BJ), rev-vdW-DF2, RPBE+D3(0) are single points at those structures, from r²SCAN+rVV10's lowest spin state and any of another total within 0.4 eV, and not their own minima or saddles. D3 is added by the library dftd3, with no three-body term. The periodic cell is neutral, with one guest, and the sheet free-standing, with no substrate or field. Spin is collinear, with no spin–orbit coupling. Energies are static, with no zero-point or thermal terms, except where they say so.", "search": "The learned potential PET-MAD-S 1.6 proposed the structures. It relaxed the gas from 36 random places and turns within the sheet, each at a fixed height and within 3.3 Å of the defect's middle, and from ten above it. From 1 of the lowest of those in which the gas and the sheet stayed whole, it pulled the gas out to both sides, which gave 1 whole way through. r²SCAN+rVV10 followed the lowest from end to end, by our own optimiser: each image was relaxed across the path, with a spring to its proposed place, and the saddles of any highest humps were then converged with no spring. A saddle's order was tested only in the gas's own vibrations. Minima were relaxed in r²SCAN+rVV10 with every atom free and the cell fixed. No way was tried on which the gas comes out in pieces or changes atoms with the sheet, and reactions weren't searched for, so a lower route or minimum may exist.", "lab_check": "This kind missed four of its five marks against measurements, in r²SCAN+rVV10, one of them only for want of two rates. The barriers out of bilayer silica's cage for Ar, Kr and Xe are 1% under, 11% over and 22% over those that we infer from release temperatures on Ru (Zhong et al., Adv. Funct. Mater. 29, 1806583), so their rise from Ar to Xe is 57% too steep. Ten wells on graphene are 19% deeper in all than values scaled from graphite's, and neon's twice as deep. Three wells' heights are within 4%. Of twelve measured limits on rates through perfect sheets, ten are met, and for two we have no rate. We found no measured barrier for a known vacancy, boundary or hole, so those are unchecked.", "known_errors": "The search can miss a lower path or minimum. Eight random cases were searched again, harder and from another seed: seven gave the same within 2 meV, and one a top 16% higher. In cells 1.8 times as large, three cases on graphene and h-BN had tops and wells within 7%. The other functionals are at the main one's lattice constant, so part of their spread is strain. In graphene and h-BN, RPBE gains about 0.8 eV for each Å by which the sheet's bonds lengthen in all, which can be most of a low barrier, and rev-vdW-DF2 a third of that. On the chalcogenides that turns the relaxations' noise into up to 0.01 eV, or all of helium's well. ", "definitions": "Energies count from the free, relaxed gas and the empty sheet, unless they say otherwise. The path runs from above the sheet to below it. A height is that of the gas's centre of mass over the sheet's middle plane, as that lies about the opening. A well is a minimum in which the gas is whole, and none of its atoms lies within 1.2 times their covalent radii's sum of one of the sheet's. A minimum that fails that test counts as bonded, but for a noble gas's. The energy that is simply called the well's is that of the lowest before the path's first hump, or where the faces are alike or, as here, a flat sheet buckles by under 0.3 Å, of any deeper one after its last, whose mirror image would come first. One within the opening is any between the first and last humps, and can lie outside the sheet. The contacts are the shortest, and the tightest for the atoms' covalent radii, and needn't be whole shells. An element's widening is the mean move, away from the gas and within the sheet's plane, of its atom that is nearest to the gas and any up to 0.3 Å further. A tilt is the angle of the molecule's axis from the upward normal.", "empty_sheet": {"cell": "B43N43H8", "lattice_constant_A": 2.498, "faces_are_alike": false, "widest_straight_channel_radius_to_the_nuclei_A": 2.17, "buckling_A": 0.24, "cell_moment_muB": 0, "gap_between_the_cells_levels_at_Γ_eV": {"r²SCAN+rVV10": 4.91, "HSE06+D3(BJ)": 5.62}, "about": "This is the lowest form that was found from starts near the plain cut. One whose atoms have hopped to other sites could be lower.", "largest_move_as_the_opening_relaxed_A": 0.45}, "free_gas": {"bonds_A": ["N–N 1.098"], "moment_muB": 0}, "energies": {"top_over_the_free_gas_eV": {"r²SCAN+rVV10": 0.197, "HSE06+D3(BJ)": 0.308, "rev-vdW-DF2": 0.151, "RPBE+D3(0)": -0.013}, "well_over_the_free_gas_eV": {"r²SCAN+rVV10": -0.119, "HSE06+D3(BJ)": -0.109, "rev-vdW-DF2": -0.13, "RPBE+D3(0)": -0.166}, "well_before_the_top_over_the_free_gas_eV": {"r²SCAN+rVV10": -0.116, "HSE06+D3(BJ)": -0.113, "rev-vdW-DF2": -0.11, "RPBE+D3(0)": -0.126}, "top_over_the_well_eV": {"r²SCAN+rVV10": 0.32, "HSE06+D3(BJ)": 0.42, "rev-vdW-DF2": 0.28, "RPBE+D3(0)": 0.15}}, "agreement": {"top_over_the_free_gas": "The 4 functionals span 0.32 eV (163% of r²SCAN+rVV10's value), and differ in sign.", "well_over_the_free_gas": "The 4 functionals span 0.057 eV (48% of r²SCAN+rVV10's value), and agree on the sign.", "note": "At the top the sheet's bonds are 0.38 Å longer in all than when it is empty. By a fit across our cases, that alone lowers RPBE+D3(0)'s value by about 0.3 eV, as the sheet isn't at its own lattice constant, so the spread here isn't that of the fully relaxed methods."}, "the_gas's_vibrations_per_cm": {"about": "Harmonic, with the sheet held still, and negative where imaginary. Those under about 100 are within the noise.", "free": [2467], "at_the_top": [-16, 85, 94, 154, 2460], "along_the_path": -62}, "what_zero_point_energy_would_add_to_the_top_eV": 0.023, "rates": {"about": "Passages a second through one opening, from the gas at 1 bar, by harmonic transition-state theory with no tunnelling: the prefactor times exp(−top/kT). The prefactor has the ideal gas's free energy, and its vibrations and zero-point energy, free and at the top, with the sheet held still and soft or imaginary modes taken as at least 50 cm⁻¹. It counts one saddle, however many alike there are, and assumes that the opening is empty, so it's rough, by a factor of ten or more. A method whose rate would exceed that at which the gas arrives at the channel is left out.", "at_25_C": {"the_gas's_entropy_J_per_mol_K": 192, "log10_of_arrivals_per_s": 8.6, "log10_of_the_prefactor_per_s": 5.8, "log10_of_the_rate_per_s": {"r²SCAN+rVV10": 2.4, "HSE06+D3(BJ)": 0.6, "rev-vdW-DF2": 3.2, "RPBE+D3(0)": 6.0}, "spread_in_decades": 5.4}, "at_400_C": {"the_gas's_entropy_J_per_mol_K": 216, "log10_of_arrivals_per_s": 8.5, "log10_of_the_prefactor_per_s": 6.3, "log10_of_the_rate_per_s": {"r²SCAN+rVV10": 4.8, "HSE06+D3(BJ)": 4.0, "rev-vdW-DF2": 5.2, "RPBE+D3(0)": 6.4}, "spread_in_decades": 2.4}}, "well_before_the_top": {"height_A": 2.29, "from_the_axis_A": 0.56, "tilt_degrees": 13, "own_bonds_A": ["N–N 1.099"], "closest_contacts_A": ["N to H 2.70", "N to H 2.75", "N to N 3.31", "N to N 3.36", "N to H 2.99", "N to H 3.05"], "bader_charge_e": -0.01, "largest_move_of_a_sheet_atom_A": 0.24, "cell_moment_muB": 0, "gap_between_the_cells_levels_at_Γ_eV": {"r²SCAN+rVV10": 4.18, "HSE06+D3(BJ)": 5.34}}, "well_after_the_top": {"height_A": -2.21, "from_the_axis_A": 0.35, "tilt_degrees": 41, "own_bonds_A": ["N–N 1.098"], "closest_contacts_A": ["N to H 2.69", "N to H 2.69", "N to H 3.06", "N to H 3.06"], "bader_charge_e": -0.01, "largest_move_of_a_sheet_atom_A": 0.38, "cell_moment_muB": 0, "gap_between_the_cells_levels_at_Γ_eV": {"r²SCAN+rVV10": 4.03, "HSE06+D3(BJ)": 5.21}}, "top_of_the_path": {"height_A": 0.03, "from_the_axis_A": 0.18, "tilt_degrees": 23, "own_bonds_A": ["N–N 1.099"], "closest_contacts_A": ["N to H 2.42", "N to H 2.48", "N to H 2.54", "N to H 2.59", "N to H 2.60", "N to H 2.65"], "bader_charge_e": -0.01, "widening_A": {"H": 0.11}, "largest_move_of_a_sheet_atom_A": 1.15, "cell_moment_muB": 0, "gap_between_the_cells_levels_at_Γ_eV": {"r²SCAN+rVV10": 3.84, "HSE06+D3(BJ)": 4.99}, "energy_of_deforming_the_sheet_alone_eV": 0.15}, "path": {"about": "In r²SCAN+rVV10 on the quicker settings, with the smearing's entropy. Here energies count from the first image, in which the gas is already near the sheet, at about -0.05 eV from the free gas. The images include the saddles that were climbed. The others are only roughly relaxed, on springs, and can lie a few per cent over those. Of two humps that mirror each other only one was climbed.", "images_height_A": [3.47, 2.94, 2.41, 1.9, 1.41, 0.92, 0.45, 0.03, -0.49, -0.92, -1.39, -1.91, -2.44, -2.97, -3.5], "images_eV": [0.0, -0.03, -0.05, -0.04, 0.02, 0.12, 0.2, 0.22, 0.19, 0.11, 0.01, -0.06, -0.06, -0.02, 0.0], "images_tilt_degrees": [18, 17, 17, 18, 15, 17, 26, 23, 23, 39, 46, 46, 43, 42, 44], "saddles": [{"height_A": 0.03, "eV": 0.22}]}, "structures": {"about": "Cartesian positions in Å, from r²SCAN+rVV10, of the guest and then of 30 of the sheet's atoms about its way.", "cell": [[14.99, 8.654, 0.0], [-14.99, 8.654, 0.0], [0.0, 0.0, 14.0]], "empty": ["B 3.13 -1.81 -0.07", "N 4.38 -2.53 -0.04", "N 3.16 -0.39 -0.11", "B 4.37 0.36 -0.10", "B -4.39 2.53 0.04", "N -3.14 1.81 0.05", "B -1.90 2.53 0.03", "N -1.88 3.96 0.00", "B -0.63 4.69 -0.02", "N 0.62 4.03 -0.05", "B 3.15 2.55 -0.13", "N 4.37 1.81 -0.11", "B 1.87 4.70 -0.06", "N 3.13 3.97 -0.09", "B -0.63 -4.00 0.05", "N 0.62 -4.69 0.02", "B 1.87 -3.96 -0.01", "N 1.91 -2.54 -0.06", "B -4.38 -1.80 0.08", "N -3.18 -2.55 0.11", "N -4.37 -0.35 0.08", "B -3.14 0.38 0.07", "H -0.63 -2.80 0.07", "H -2.31 -2.05 0.13", "H -2.08 -0.18 0.08", "H -0.88 1.89 0.03", "H 0.62 3.02 -0.07", "H 2.11 1.95 -0.18", "H 2.29 0.12 -0.13", "H 1.04 -2.04 -0.07"], "well_before_the_top": ["N 0.43 -0.35 1.71", "N 0.26 -0.53 2.78", "B 3.14 -1.81 -0.22", "N 4.38 -2.53 -0.14", "N 3.17 -0.39 -0.24", "B 4.37 0.36 -0.14", "B -4.39 2.54 0.08", "N -3.14 1.81 0.10", "B -1.90 2.53 0.10", "N -1.88 3.96 0.10", "B -0.63 4.69 0.09", "N 0.62 4.03 0.10", "B 3.15 2.54 -0.03", "N 4.37 1.81 -0.08", "B 1.87 4.70 0.06", "N 3.13 3.97 0.03", "B -0.63 -4.00 -0.09", "N 0.62 -4.69 -0.12", "B 1.87 -3.96 -0.17", "N 1.92 -2.55 -0.26", "B -4.38 -1.80 0.07", "N -3.17 -2.55 0.06", "N -4.37 -0.35 0.08", "B -3.14 0.38 0.09", "H -0.63 -2.80 -0.12", "H -2.30 -2.05 0.06", "H -2.08 -0.18 0.09", "H -0.89 1.89 0.10", "H 0.62 3.02 0.10", "H 2.11 1.95 -0.04", "H 2.29 0.11 -0.27", "H 1.05 -2.04 -0.31"], "well_after_the_top": ["N -0.54 0.46 -2.63", "N 0.02 0.00 -1.81", "B 3.14 -1.81 -0.31", "N 4.39 -2.53 -0.22", "N 3.17 -0.39 -0.34", "B 4.37 0.36 -0.24", "B -4.39 2.54 0.20", "N -3.14 1.81 0.29", "B -1.90 2.53 0.31", "N -1.88 3.96 0.22", "B -0.63 4.69 0.16", "N 0.62 4.02 0.13", "B 3.15 2.54 -0.13", "N 4.37 1.81 -0.17", "B 1.87 4.69 0.04", "N 3.13 3.97 -0.03", "B -0.63 -4.00 -0.13", "N 0.62 -4.69 -0.17", "B 1.87 -3.97 -0.24", "N 1.92 -2.55 -0.35", "B -4.38 -1.80 0.16", "N -3.17 -2.55 0.13", "N -4.37 -0.35 0.22", "B -3.15 0.38 0.31", "H -0.63 -2.80 -0.19", "H -2.30 -2.05 0.16", "H -2.09 -0.18 0.40", "H -0.89 1.90 0.41", "H 0.62 3.02 0.16", "H 2.11 1.95 -0.19", "H 2.29 0.11 -0.39", "H 1.05 -2.04 -0.39"], "top_of_the_path": ["N 0.01 0.06 -0.47", "N 0.31 -0.24 0.54", "B 3.17 -1.83 -0.73", "N 4.40 -2.54 -0.47", "N 3.22 -0.40 -0.82", "B 4.40 0.36 -0.54", "B -4.41 2.55 0.46", "N -3.18 1.84 0.74", "B -1.95 2.58 0.84", "N -1.90 3.98 0.53", "B -0.63 4.69 0.37", "N 0.62 4.02 0.30", "B 3.15 2.54 -0.28", "N 4.38 1.81 -0.39", "B 1.87 4.68 0.10", "N 3.12 3.95 -0.07", "B -0.62 -4.00 -0.28", "N 0.62 -4.69 -0.38", "B 1.89 -3.98 -0.54", "N 1.96 -2.59 -0.83", "B -4.38 -1.80 0.36", "N -3.17 -2.54 0.30", "N -4.39 -0.35 0.53", "B -3.21 0.40 0.83", "H -0.63 -2.80 -0.38", "H -2.30 -2.04 0.37", "H -2.21 -0.17 1.16", "H -0.96 2.00 1.17", "H 0.62 3.01 0.37", "H 2.11 1.95 -0.37", "H 2.37 0.11 -0.99", "H 1.09 -2.11 -0.99"]}, "run_times": ["r²SCAN+rVV10 relaxations of the perfect sheet's unit in VASP, at eight lattice constants (2 atoms): 412 s on 8 vCPUs (AMD EPYC).", "starting structures, relaxed by the learned potential PET-MAD-S 1.6, 2 runs (94 atoms): 77 to 302 s each on 4 vCPUs (AMD EPYC, Intel Xeon).", "r²SCAN+rVV10 relaxation in VASP, with any trials of other spin states, 9 runs (94 to 96 atoms): 649 to 3,980 s each on 16 vCPUs (AMD EPYC, Intel Xeon).", "r²SCAN+rVV10 relaxation in VASP, with any trials of other spin states (2 atoms): 235 s on 8 vCPUs (AMD EPYC).", "a search for resting places and paths, by the learned potential PET-MAD-S 1.6 (96 atoms): 403 s on 8 vCPUs (AMD EPYC).", "r²SCAN+rVV10 relaxation of one image across its path, in VASP, 15 runs (96 atoms): 316 to 1,152 s each on 16 vCPUs (AMD EPYC, Intel Xeon).", "r²SCAN+rVV10 search for a saddle in VASP, with the guest's vibrations and any trials of other spin states there (96 atoms): 2,680 s on 16 vCPUs (AMD EPYC).", "single points in VASP, with any trials of other spin states, by r²SCAN+rVV10, rev-vdW-DF2, RPBE+D3(0), 4 runs (94 to 96 atoms): 747 to 971 s each on 16 vCPUs (AMD EPYC).", "single points in VASP, with any trials of other spin states, by r²SCAN+rVV10, HSE06+D3(BJ), 4 runs (94 to 96 atoms): 508 to 805 s each on 32 vCPUs (AMD EPYC, Intel Xeon).", "single points in VASP, with any trials of other spin states, by r²SCAN+rVV10 (94 atoms): 308 s on 16 vCPUs (AMD EPYC).", "the guest's vibrations by finite differences, in r²SCAN+rVV10, in VASP (2 atoms): 489 s on 8 vCPUs (AMD EPYC).", "single points in VASP, with any trials of other spin states, by r²SCAN+rVV10, rev-vdW-DF2, RPBE+D3(0) (2 atoms): 232 s on 8 vCPUs (AMD EPYC).", "single points in VASP, with any trials of other spin states, by r²SCAN+rVV10, HSE06+D3(BJ) (2 atoms): 195 s on 8 vCPUs (AMD EPYC).", "single points in VASP, with any trials of other spin states, by r²SCAN+rVV10 (2 atoms): 56 s on 8 vCPUs (AMD EPYC)."]}